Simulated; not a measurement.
{"formula": "Co3GeSe5", "space_group": "P2/m", "property": "orbital make-up of the electronic states", "method": {"name": "r²SCAN, with Löwdin's projections of the states", "program": "our DFT code", "known_error": "In our tests on 61 crystals, our DFT code and VASP agreed within 0.05 eV on a centre and 1 point on a share nine times in ten, but another choice of orbitals often changes a share by 10 to 60% of itself, and typically moves a centre by 0.1 eV, or by 0.3 for an early metal's d and 0.7 for a metal's p."}, "notes": ["Our DFT code projects the states on free atoms' orbitals, made orthogonal by Löwdin's method, and our own script averages over energy, so counts and shares are approximate.", "A shell's centre is the mean energy of the middle 80% of its filled states, over all its element's atoms, and its marks are the means around their 10% and 90% points. Its count includes its share of the bonds, so a formally empty shell has one too.", "Energies are from the Fermi level, and states are counted down to −12 eV, or −17 for Ge 4s, Ge 4p and Se 4p. A shell may have gaps between its marks, so its centre is a mean and needn't be a level. Weight in a distant band can pull a mark far out, and the centre too.", "Densities of states are of both spins, and are converged to about 5%, except beside narrow peaks and in dips. Those at the Fermi level are averaged over about 0.1 eV, so beside a steep edge they take in its tail.", "The rest of the states lies in shells that aren't named, such as most elements' outer s, or in no orbital, as between the atoms. Most metals' empty p shells aren't projected on, so their neighbours' counts and shares take in part of that weight.", "These states are calculated without spin–orbit coupling, which would split Se 4p.", "The remaining notes are on the crystal's structure and ground state.", "Without a U, r²SCAN can turn an insulating sulfide or selenide with moments into a metal, as r²SCAN did GaV₄S₈ in our tests, though most such metals had no gap in HSE06 either.", "r²SCAN can give a metal moments that are too large, or that the real one lacks, and can choose the wrong order."], "values": {"filled_shells": {"Co 3d": {"electrons_per_atom": 7.8, "centre_eV": -2.16, "lower_mark_eV": -4.4, "upper_mark_eV": -1.1}, "Ge 4s": {"electrons_per_atom": 1.6, "centre_eV": -8.38, "lower_mark_eV": -10.3, "upper_mark_eV": -4.1}, "Ge 4p": {"electrons_per_atom": 2.6, "centre_eV": -3.39, "lower_mark_eV": null, "upper_mark_eV": -1.1}, "Se 4p": {"electrons_per_atom": 4.3, "centre_eV": -4.59, "lower_mark_eV": -7.2, "upper_mark_eV": -1.8}}, "states_at_the_fermi_level_per_eV_per_atom": 0.26, "mean_states_per_eV_per_atom_in_ranges_from_the_fermi_level": {"−1.5 to 0 eV": 0.56, "−0.3 to 0 eV": 0.25, "0 to 0.3 eV": 0.31, "0 to 1.5 eV": 0.57}, "shares_at_the_fermi_level_percent": {"Co 3d": 53, "Se 4p": 34, "Ge 4p": 4, "Ge 4s": 1, "the rest": 7}, "states_at_the_fermi_level_per_eV_per_atom_of_its_element": {"Co 3d": 0.4, "Ge 4s": 0.031, "Ge 4p": 0.1, "Se 4p": 0.16}}, "structure": {"cell": {"a": 5.769, "b": 3.595, "c": 14.479, "beta": 90.6}, "sites": [["Co", "1a", 0, 0, 0], ["Co", "1h", 0.5, 0.5, 0.5], ["Co", "2m", 0.0086, 0, 0.664], ["Co", "2n", 0.4968, 0.5, 0.1655], ["Ge", "2m", 0.361, 0, 0.2613], ["Se", "2m", 0.3743, 0, 0.9303], ["Se", "2m", 0.382, 0, 0.5976], ["Se", "2n", 0.1299, 0.5, 0.1003], ["Se", "2n", 0.1289, 0.5, 0.4275], ["Se", "2n", 0.1408, 0.5, 0.7614]], "relaxed_in": "r²SCAN", "starting_structure": "a calculated one from the Alexandria database"}, "ground_state": {"method": "r²SCAN", "program": "our DFT code", "energy_above_hull_meV_per_atom": 26, "magnetic_order": "ferromagnetic"}, "notes_on_the_results": {"notes": ["Part of Ge 4p lies far down, among the s bands, which pull its lower mark down to −9.6 eV, so that isn't given as a value.", "Within 1.5 eV of the Fermi level the density of states, per eV and atom and averaged over about 0.1 eV, is highest (1.64) at the lower end of that range. Within 1.5 eV of the Fermi level it is lowest (0.24) at −0.25 eV."]}, "run_times": {"this_property": ["Our DFT code, r²SCAN single point with density of states (18 atoms, 180 k-points, 1,080-point k-mesh for the density of states, spin-polarised): 3.3 min on 16 vCPUs (AMD EPYC)."]}}